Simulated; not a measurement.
{"stack_from_the_bottom_up": "Ta(110) | MoSi2(110)", "subject": "The electrical resistance and the adhesion of a clean, sharp join of two conductors, as at the floor of a via in a chip's wiring.", "series": ["Sharp joins with Ta(110) (what changes is the other conductor, and with it the match of the lattices)", "Sharp joins with MoSi2(110) (what changes is the other conductor, and with it the match of the lattices)"], "method": {"structure": "Plane-wave PAW r²SCAN in our DFT code, at 0 K, with a smooth cutoff centred on 450 eV and no spin–orbit coupling. The slab has 80 atoms and 54 Å², with vacuum beyond it and a dipole correction. Its crystals share one plane lattice, at which each bulk was relaxed along the normal. Each lead's outer planes keep that bulk's spacing, and the upper ones move as one block. The rest was relaxed with 16 k-points in the plane and 0.2 eV of Gaussian smearing, without spin.", "search": "The learned potentials PET-MAD-XS and PET-MAD proposed forms, in 360 relaxations and short anneals. Those varied each crystal's translation and twin, and the number of each lead's atoms at its face (by whole formula units), which come from or go to its bulk. 2 of 2 independent searches ended within 0.01 J/m² of PET-MAD's lowest. r²SCAN relaxed 2 forms, and the lowest that kept both leads' crystals whole is given. The faces, their terminations and orientation, and the repeat were chosen, and not searched. The interfaces were kept sharp, so mixing and reaction weren't tried.", "resistance": "Landauer transmission at zero bias between two semi-infinite perfect crystals, from plane-wave PAW DFT in our DFT code, in r²SCAN, PBEsol, LAK (the meta-GGA of Lebeda, Aschebrock and Kümmel) and PBEsol+SOC (with spin–orbit coupling), all on one structure. The junction's potential comes from a slab of 153 atoms, with about 15 Å or more of each crystal, k-points that span 38 Å or more, a Gaussian smearing of 0.1 eV and no search for lower electronic states. Each crystal's potential comes from a bulk run of its own. The plane waves fade out smoothly around 450 eV in r²SCAN, 300 eV in PBEsol, 570 eV in LAK and 300 eV in PBEsol+SOC. The conductance per area, G, is averaged over the electrons' energies at 300 K, with the atoms at rest, and is summed over 82 inequivalent k-points in r²SCAN, on a fixed mesh of 20×8. With G₁ and G₂ the perfect crystals' ballistic conductances, the specific resistance is 1/G − (1/G₁ + 1/G₂)/2, a formula that takes the arriving electrons' directions to be randomised. 1 fΩ m² is 10⁻¹⁵ Ω m².", "adhesion": "The work of adhesion parts two materials. A bare lead is left with a perfect, pure face, for which any atoms come from or go to its bulk. Each half keeps the stack's plane lattice, and was shaken and relaxed by r²SCAN, with no search for reconstructions. The energies are single points with 32 k-points and 0.15 eV of smearing, extrapolated to none, each with a search for lower electronic states, which tries other magnetic orders in r²SCAN only. PBEsol and RPBE use r²SCAN's structures, scaled evenly to their own mean volume of the two leads."}, "checks_and_errors": {"resistance": "This method missed its lab check. On sharp joins of 27 pairs of elemental metals, the main method differed from the resistances measured in cold, mostly sputtered multilayers by a factor of 1.8 on average, with 16 too high, and several off by over threefold. A magnet counted by a quarter of the sum of its two spins' resistances. Without the 4 pairs that mix most in those samples the mean factor was 1.6. Where two pairs' measurements differ by over 75%, it ordered them rightly 83% of the time. Through a layer of h-BN it was many orders of magnitude under the one measurement, whose transferred sheet may not have been in clean contact. We found no usable measurement for a conducting liner, a residue or a compound's join. As a second code, SIESTA with TBtrans repeated 88 of our smaller junctions in PBEsol, on the same structures and by the same formula. Of those, 53 had a liner or residue, and 81 were drawn at random. It gave no result on 2 more. It hadn't finished 2 more. Our DFT code's whole resistance differed from SIESTA's by a median 1.9%, and by at most 17%.", "adhesion": "Works of adhesion missed our lab check, on 12 similar pairs, nearly all with Cu. Clean cells at 0 K differed from the measurements, most of which were made hot, by 99% of their size on average (10 too high).", "our_tests_of_these_stacks": "In 12 stacks, longer leads with refined k-points moved the resistance by under 4%, but by 9% through graphene. In eight, denser k-points moved the work by under 1%. Relaxing 4 Å more of each lead moved the work by up to 3%, and the resistance by up to 4% in six joins and by 5, 9 and 21% through three crystalline films. In 12 joins drawn at random, a search of twice the effort from another seed found a form over 0.01 J/m² lower once, by 0.02 J/m². Another orientation can change both values far more. ", "limits": "A real join is often rough, mixed or contaminated. A small repeat has no widely spaced misfit dislocations, and fixes the crystals' orientation and strain."}, "layers_in_r²SCAN": {"lower Ta": {"crystal": "bcc", "surface_cells": 7, "principal_strains_in_the_plane_percent": [0.7, -1.6], "strain_along_the_normal_percent": 0.4}, "upper MoSi2": {"crystal": "C11b", "surface_cells": 3, "principal_strains_in_the_plane_percent": [1.6, -0.7], "strain_along_the_normal_percent": -0.1, "least_angle_between_its_closest_rows_and_those_of_the_crystal_below_deg": 6}, "atoms_added_to_the_lower_and_the_upper_lead's_perfect_face": [0, 0]}, "resistance": {"by_method": {"r²SCAN": {"specific_resistance_fOhm_m2": 8.16, "conductance_per_fOhm_m2": 0.07867, "perfect_crystal's_ballistic_conductance_per_fOhm_m2": {"lower Ta": 1.71, "upper MoSi2": 0.117}, "percent_of_channels_reflected": {"lower Ta": 95.4, "upper MoSi2": 33.0}, "percent_that_must_reflect_for_want_of_a_channel_at_the_same_wavevector_of_this_cell": {"lower Ta": 93.0, "upper MoSi2": 0.0}, "change_in_the_resistance_on_every_other_k_point_percent": 0.1}, "PBEsol": {"specific_resistance_fOhm_m2": 7.74, "conductance_per_fOhm_m2": 0.08193, "perfect_crystal's_ballistic_conductance_per_fOhm_m2": {"lower Ta": 1.76, "upper MoSi2": 0.12}, "percent_of_channels_reflected": {"lower Ta": 95.3, "upper MoSi2": 31.5}, "percent_that_must_reflect_for_want_of_a_channel_at_the_same_wavevector_of_this_cell": {"lower Ta": 93.0, "upper MoSi2": 0.0}, "program's_estimate_of_the_k_sum's_error_in_the_conductance_percent": 0.9}, "LAK": {"specific_resistance_fOhm_m2": 9.24, "conductance_per_fOhm_m2": 0.0699, "perfect_crystal's_ballistic_conductance_per_fOhm_m2": {"lower Ta": 1.63, "upper MoSi2": 0.105}, "percent_of_channels_reflected": {"lower Ta": 95.7, "upper MoSi2": 33.5}, "percent_that_must_reflect_for_want_of_a_channel_at_the_same_wavevector_of_this_cell": {"lower Ta": 94.0, "upper MoSi2": 0.0}, "program's_estimate_of_the_k_sum's_error_in_the_conductance_percent": 0.9}, "PBEsol+SOC": {"specific_resistance_fOhm_m2": 7.79, "conductance_per_fOhm_m2": 0.08128, "perfect_crystal's_ballistic_conductance_per_fOhm_m2": {"lower Ta": 1.75, "upper MoSi2": 0.118}, "percent_of_channels_reflected": {"lower Ta": 95.4, "upper MoSi2": 31.4}, "percent_that_must_reflect_for_want_of_a_channel_at_the_same_wavevector_of_this_cell": {"lower Ta": 93.0, "upper MoSi2": 0.0}, "program's_estimate_of_the_k_sum's_error_in_the_conductance_percent": 0.9}}, "range_across_methods_as_percent_of_their_mean": 18.2, "what_it_adds_to_a_via_of_10_by_10_nm_in_r²SCAN_ohm": 81.6, "specific_resistance_if_the_join_scattered_every_electron_at_random_from_r²SCAN's_leads_fOhm_m2": 4.55}, "adhesion": {"lower Ta | upper MoSi2": {"work_of_adhesion_J_m2": {"r²SCAN": 4.42, "PBEsol": 4.57, "RPBE": 3.84}, "work_functions_of_the_parted_faces_in_r²SCAN_eV": {"lower half": 4.86, "upper half": 4.13}}}, "with_copper_for_comparison": {"Ta(110) | Cu(111)": {"specific_resistance_fOhm_m2": {"r²SCAN": 0.887, "PBEsol": 0.807, "LAK": 1.02, "PBEsol+SOC": 0.823}, "work_of_adhesion_J_m2": {"r²SCAN": 3.51, "PBEsol": 3.65, "RPBE": 2.79}}, "Cu(111) | MoSi2(110)": {"specific_resistance_fOhm_m2": {"r²SCAN": 14.8, "PBEsol": 13.5, "LAK": 16.3}, "work_of_adhesion_J_m2": {"r²SCAN": 2.84, "PBEsol": 3.14, "RPBE": 2.22}}}, "bonds_and_charges_in_r²SCAN": {"lower Ta | upper MoSi2": {"spacing_of_the_two_first_layers_A": 2.32, "their_ranges_of_heights_A": [0.12, 0.16], "pairs_of_the_two_materials": {"Ta-Si": {"shortest_A": 2.63, "within_3.07_A": {"per_nm2": 22.4, "mean_A": 2.72}}, "Ta-Mo": {"shortest_A": 2.73, "within_3.48_A": {"per_nm2": 14.9, "mean_A": 2.94}}}, "atoms_at_the_interface": {"lower Ta": {"Ta": {"atoms": 7, "mean_bader_charge_e": 0.27}}, "upper MoSi2": {"Mo": {"atoms": 3, "mean_bader_charge_e": -0.01}, "Si": {"atoms": 6, "mean_bader_charge_e": -0.35}}}}, "the leads' deeper relaxed planes": {"lower Ta": {"Ta": {"atoms": 14, "mean_bader_charge_e": 0.01}}, "upper MoSi2": {"Mo": {"atoms": 6, "mean_bader_charge_e": 0.18}, "Si": {"atoms": 12, "mean_bader_charge_e": -0.08}}}, "net_bader_charge_e_per_nm2": {"lower Ta": 3.8, "upper MoSi2": -3.8}}, "notes": ["In r²SCAN, PBEsol, LAK and PBEsol+SOC: a crystal has few channels. "], "structure": {"about": "The relaxed slab. Its first 14 atoms and its next 18 are perfect crystal, which the lower and the upper lead continue.", "cell_A": [[4.6009, 0.0, 0.0], [-2.3004, 11.647, 0.0], [0.0, 0.0, 34.0]], "atoms_A": [["Ta", 2.3, 4.992, 8.846], ["Ta", 0.0, 3.328, 8.846], ["Ta", 2.3, 1.664, 8.846], ["Ta", 0.0, 0.0, 8.846], ["Ta", 0.0, 9.983, 8.846], ["Ta", 2.3, 8.319, 8.846], ["Ta", 0.0, 6.655, 8.846], ["Ta", 2.3, 3.328, 6.5], ["Ta", 0.0, 1.664, 6.5], ["Ta", 2.3, 0.0, 6.5], ["Ta", 2.3, 9.983, 6.5], ["Ta", 0.0, 8.319, 6.5], ["Ta", 2.3, 6.655, 6.5], ["Ta", 0.0, 4.992, 6.5], ["Mo", 3.45, 4.717, 24.977], ["Mo", 1.15, 8.599, 24.977], ["Mo", 1.15, 0.835, 24.977], ["Si", 1.15, 5.996, 24.977], ["Si", -1.15, 9.878, 24.977], ["Si", 3.45, 2.113, 24.977], ["Si", -1.15, 7.321, 24.977], ["Si", 1.15, 11.203, 24.977], ["Si", 1.15, 3.438, 24.977], ["Mo", 1.15, 4.717, 27.239], ["Mo", -1.15, 8.599, 27.239], ["Mo", 3.45, 0.835, 27.239], ["Si", -1.15, 5.996, 27.239], ["Si", 1.15, 9.878, 27.239], ["Si", 1.15, 2.113, 27.239], ["Si", 1.15, 7.321, 27.239], ["Si", -1.15, 11.203, 27.239], ["Si", 3.45, 3.438, 27.239], ["Ta", 2.379, 10.055, 15.891], ["Ta", 0.08, 8.339, 15.891], ["Ta", 2.3, 6.656, 15.926], ["Ta", -0.081, 4.972, 15.891], ["Ta", 2.222, 3.256, 15.892], ["Ta", -0.034, 1.66, 15.81], ["Ta", 2.336, 0.003, 15.81], ["Ta", 2.318, 8.311, 13.534], ["Ta", 0.0, 6.655, 13.506], ["Ta", 2.283, 4.999, 13.534], ["Ta", -0.015, 3.329, 13.493], ["Ta", 2.297, 1.676, 13.493], ["Ta", -2.297, 11.635, 13.493], ["Ta", 0.015, 9.981, 13.493], ["Ta", 2.3, 6.656, 11.194], ["Ta", 0.004, 4.993, 11.185], ["Ta", 2.306, 3.335, 11.182], ["Ta", 0.002, 1.667, 11.174], ["Ta", 2.298, -0.003, 11.174], ["Ta", 2.295, 9.976, 11.182], ["Ta", -0.004, 8.318, 11.185], ["Mo", 1.208, 4.72, 18.284], ["Mo", -1.208, 8.596, 18.283], ["Mo", 3.45, 0.834, 18.228], ["Si", -1.071, 6.019, 18.192], ["Si", 0.994, 9.862, 18.119], ["Si", 1.194, 2.129, 18.174], ["Si", 1.072, 7.297, 18.193], ["Si", -1.196, 11.187, 18.174], ["Si", 3.607, 3.454, 18.119], ["Mo", 3.471, 4.714, 20.466], ["Mo", 1.13, 8.602, 20.466], ["Mo", 1.15, 0.834, 20.439], ["Si", 1.146, 6.009, 20.469], ["Si", -1.17, 9.888, 20.457], ["Si", 3.472, 2.128, 20.435], ["Si", -1.146, 7.307, 20.468], ["Si", 1.128, 11.188, 20.435], ["Si", 1.17, 3.428, 20.458], ["Mo", 1.152, 4.714, 22.728], ["Mo", -1.152, 8.602, 22.728], ["Mo", 3.45, 0.835, 22.718], ["Si", -1.151, 5.997, 22.714], ["Si", 1.149, 9.884, 22.712], ["Si", 1.15, 2.114, 22.708], ["Si", 1.15, 7.32, 22.714], ["Si", -1.151, 11.202, 22.708], ["Si", 3.452, 3.433, 22.712]]}, "run_times": ["r²SCAN relaxation of a bulk crystal, in our DFT code (1 atoms): 5 s on 8 vCPUs (AMD EPYC).", "r²SCAN relaxation of a bulk crystal, in our DFT code (3 atoms): 11 s on 16 vCPUs (AMD EPYC).", "r²SCAN relaxation of the bulk crystals on their common plane lattice, in our DFT code (3 atoms): 63 s on 16 vCPUs (AMD EPYC).", "search for the stack's forms with the learned potentials PET-MAD-XS and PET-MAD, 2 runs (80 atoms): 218 to 286 s each on 16 vCPUs (AMD EPYC, Intel Xeon).", "r²SCAN relaxation of the stack, in our DFT code, 2 runs (80 atoms): 348 to 874 s each on 16 vCPUs (AMD EPYC).", "r²SCAN single point, in our DFT code, 3 runs (35 to 80 atoms): 519 to 4,018 s each on 16 vCPUs (AMD EPYC, Intel Xeon).", "r²SCAN relaxation of one of the parted halves, in our DFT code, 2 runs (35 to 45 atoms): 79 to 298 s each on 16 vCPUs (Intel Xeon).", "PBEsol relaxation of a bulk crystal, in our DFT code, 2 runs (1 to 3 atoms): 6 to 13 s each on 16 vCPUs (AMD EPYC, Intel Xeon).", "PBEsol single point, in our DFT code, 3 runs (35 to 80 atoms): 169 to 1,063 s each on 16 vCPUs (AMD EPYC, Intel Xeon).", "RPBE relaxation of a bulk crystal, in our DFT code, 2 runs (1 to 3 atoms): 7 to 14 s each on 16 vCPUs (AMD EPYC).", "RPBE single point, in our DFT code, 3 runs (35 to 80 atoms): 274 to 939 s each on 16 vCPUs (AMD EPYC).", "r²SCAN transmission in our DFT code (153 atoms): 92 s on one H100.", "PBEsol transmission in our DFT code, 2 runs (153 atoms): 71 to 366 s each on one H100.", "LAK transmission in our DFT code, 2 runs (153 atoms): 119 to 441 s each on one H100.", "PBEsol+SOC transmission in our DFT code, 2 runs (153 atoms): 376 to 1,859 s each on one H100."]}